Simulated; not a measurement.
{"material": "LaAl₀.₂₅Sc₀.₇₅O₃/AgTaO₃ on AgTaO₃(001)", "family": "junctions of perovskite oxides", "design": {"substrate": "AgTaO3", "face": "001", "first": "LaAl0.25Sc0.75O3", "second": "AgTaO3"}, "junction": "LaAl₀.₂₅Sc₀.₇₅O₃/AgTaO₃ on AgTaO₃(001)", "structure": "perovskite", "substrate": "AgTaO₃", "face": "(001)", "method": {"program": "dft", "version": "0.2.0 for most permittivities and relaxations of superlattices", "settings": "PAW at 520 eV. Each layer is relaxed in r²SCAN as a strained bulk crystal. Its band edges are those of a dielectric-dependent hybrid, which is PBE0 with its share of exact exchange set once to the inverse of the layer's electronic permittivity in r²SCAN. r²SCAN adds the shifts from a finer k-mesh and from spin–orbit coupling. The potentials at the atoms of an r²SCAN superlattice line up the two layers, whose middles are held while the interfaces relax, and the barriers are the mean of its two interfaces'."}, "check_against_measurements": {"summary": "The barrier for holes was compared with five measured junctions (Schafranek et al., 2011; Treske et al., 2015; Baniecki et al., 2017; Kim et al., 2019; Hoffmann et al., 2026), which are too few for a verdict. Two of the five are photoemission values that their authors think 0.3 and 0.4 eV too small, and two more junctions were left out since laboratories disagree. Its mean error was 0.58 eV in a value, more than the measured values' mean size of 0.34 eV, and 0.43 eV in a change between two junctions, which beats predicting no change (0.73 eV) only through one of the five. Two barriers calculated as 1.1 eV were measured as 0.16 and 0.30 eV, and one calculated as −0.54 eV as 0.15 eV. HSE06, which hadn't been chosen beforehand, did better on the same five, with 0.37 eV in a value and 0.16 eV in a change. The barrier for electrons did worse than predicting no change, with a mean error of 1.2 eV on six junctions, whose values were derived from valence offsets and gaps, or from tunnelling fits that their authors call underestimates (Kim et al., 2017 and 2019; Cho et al., 2021). Alloys and the gaps are unchecked.", "properties": {"barrier for holes": {"bar": "missed, with too few cases, an error in a change of 0.43 eV, against a bar of 0.35 and 0.73 for predicting no change, and an error in a value of 0.58 eV, against a bar of 0.17", "least_change_taken_as_resolved": "0.75 eV"}}, "failed": {"barrier for electrons": "an error in a change of 0.83 eV, against a bar of 0.13 and 0.27 for predicting no change"}}, "warnings": "An alloy is one small ordered cell, the interfaces are undoped, and the atoms don't vibrate. Whether a layer could be grown, or would relax its strain, separate or take another structure, is untested. Each bulk layer keeps a centre of inversion, so a ferroelectric is calculated unpolarised. The superlattice's free planes can polarise. In five junctions with a titanate, barring their moves in the plane changed the r²SCAN line-up by up to 0.05 eV. Relaxed in the DFT code's r²SCAN, eleven alloys' lattice constants lay from 0.1% below to 0.8% above the interpolated ones, so an alloy's strains can be out by that much. Two B cations in equal amounts are in rock-salt order, whose gap may be far from a random alloy's. The layers share an AO plane at one interface and a BO₂ plane at the other, and the barriers are the mean of the two. Those planes leave no charge even where the cations' valences differ, so any electron gas is left out.", "definitions": "The barrier for electrons is the second layer's conduction edge less the first's, and that for holes is the first's valence edge less the second's. Of the four methods, the last is the result, and the only one that the check against measurements speaks of. The substrate only sets the lattice in the plane. Strain is positive under tension, against a lattice that in an alloy is interpolated linearly between calculated ones.", "barriers_from_the_first_layer_into_the_second_eV": {"r²SCAN": {"electrons": -1.995, "holes": -0.262}, "HSE06": {"electrons": -2.295, "holes": -0.162}, "dielectric-dependent hybrid": {"electrons": -2.388, "holes": -0.473}, "that hybrid with spin–orbit coupling": {"electrons": -2.412, "holes": -0.556}}, "calculated_alignment": "straddling (type I)", "layers": [{"material": "LaAl₀.₂₅Sc₀.₇₅O₃", "is_an_ordered_model_of_an_alloy": true, "strains_along_the_cell_vectors_in_the_plane_percent": [-1.52, -1.52], "principal_strains_in_the_plane_percent": [-1.52, -1.52], "strain_along_the_growth_percent": 1.55, "mean_bonds_A": {"Al–O": 1.94, "Sc–O": 2.075}, "mean_B_O_B_angles_degrees": {"in the plane": 152.5, "across the plane": 154.5}, "electronic_permittivity_r2scan": 4.6, "share_of_exact_exchange": 0.217, "orbitals_of_the_edges_r2scan": {"valence": {"O 2p": 0.97, "La 5p": 0.009, "La 5d": 0.01, "La 4f": 0.005}, "conduction": {"O 2p": 0.038, "Sc 3d": 0.551, "La 5d": 0.157, "La 4f": 0.251}}, "gap_eV": {"r²SCAN": 4.571, "HSE06": 5.876, "dielectric-dependent hybrid": 6.292, "that hybrid with spin–orbit coupling": 6.292}, "structure_before_relaxing_A": {"symbols": ["O", "O", "O", "O", "O", "O", "O", "O", "O", "O", "O", "O", "Al", "Sc", "Sc", "Sc", "La", "La", "La", "La"], "cell": [[5.554, 0.0, 0.0], [0.0, 5.554, 0.0], [0.0, 0.0, 8.050883]], "positions": [[1.24965, 1.52735, -0.201251], [4.02665, 1.24965, 0.201251], [1.52735, 4.30435, -0.201251], [4.30435, 4.02665, 0.201251], [0.277729, 0.0, 2.012721], [2.499271, 2.777, 2.012721], [1.24965, 1.52735, 4.226693], [4.02665, 1.24965, 3.824191], [1.52735, 4.30435, 4.226693], [4.30435, 4.02665, 3.824191], [-0.277729, 0.0, 6.038162], [3.054729, 2.777, 6.038162], [0.0, 0.0, 0.0], [2.777, 2.777, 0.0], [0.0, 0.0, 4.025442], [2.777, 2.777, 4.025442], [2.777, 0.0, 2.012721], [0.0, 2.777, 2.012721], [2.777, 0.0, 6.038162], [0.0, 2.777, 6.038162]]}, "structure_after_relaxing_A": {"symbols": ["O", "O", "O", "O", "O", "O", "O", "O", "O", "O", "O", "O", "Al", "Sc", "Sc", "Sc", "La", "La", "La", "La"], "cell": [[5.554, 0.0, 0.0], [0.0, 5.554, 0.0], [0.029103, 0.021, 8.100614]], "positions": [[1.200517, 1.505829, 7.770893], [4.085653, 1.178958, 0.331898], [1.49745, 4.396043, 7.768716], [4.382586, 4.069172, 0.329721], [0.451991, 0.09718, 1.932633], [2.33357, 2.885179, 2.012743], [1.098873, 1.701847, 4.418719], [3.878954, 1.092171, 3.668939], [1.704149, 4.482829, 4.431676], [4.48423, 3.873153, 3.681896], [5.131112, -0.076179, 6.167982], [3.249534, 2.689821, 6.087871], [-0.0, -0.0, 0.0], [2.777, 2.777, 0.0], [0.014552, 0.0105, 4.050307], [2.791552, 2.7875, 4.050307], [2.82866, -0.153539, 1.972959], [-0.031731, 2.604899, 1.968866], [2.754444, 0.174539, 6.127655], [0.060834, 2.970101, 6.131749]]}}, {"material": "AgTaO₃", "is_an_ordered_model_of_an_alloy": false, "strains_along_the_cell_vectors_in_the_plane_percent": [0.0, 0.0], "principal_strains_in_the_plane_percent": [0.0, 0.0], "strain_along_the_growth_percent": 0.07, "mean_bonds_A": {"Ta–O": 1.99}, "mean_B_O_B_angles_degrees": {"in the plane": 161.3, "across the plane": 162.3}, "electronic_permittivity_r2scan": 5.93, "share_of_exact_exchange": 0.169, "orbitals_of_the_edges_r2scan": {"valence": {"O 2p": 0.436, "Ag 4d": 0.559}, "conduction": {"Ta 5d": 1.0}}, "gap_eV": {"r²SCAN": 2.314, "HSE06": 3.42, "dielectric-dependent hybrid": 3.431, "that hybrid with spin–orbit coupling": 3.324}, "structure_before_relaxing_A": {"symbols": ["O", "O", "O", "O", "O", "O", "O", "O", "O", "O", "O", "O", "Ta", "Ta", "Ta", "Ta", "Ag", "Ag", "Ag", "Ag"], "cell": [[5.554, 0.0, 0.0], [0.0, 5.554, 0.0], [0.0, 0.0, 7.854]], "positions": [[1.24965, 1.52735, -0.196364], [4.02665, 1.24965, 0.196364], [1.52735, 4.30435, -0.196364], [4.30435, 4.02665, 0.196364], [0.277681, 0.0, 1.9635], [2.499319, 2.777, 1.9635], [1.52735, 1.24965, 4.123364], [4.30435, 1.52735, 3.730636], [1.24965, 4.02665, 4.123364], [4.02665, 4.30435, 3.730636], [-0.277681, 0.0, 5.8905], [3.054681, 2.777, 5.8905], [0.0, 0.0, 0.0], [2.777, 2.777, 0.0], [0.0, 0.0, 3.927], [2.777, 2.777, 3.927], [2.777, 0.0, 1.9635], [0.0, 2.777, 1.9635], [2.777, 0.0, 5.8905], [0.0, 2.777, 5.8905]]}, "structure_after_relaxing_A": {"symbols": ["O", "O", "O", "O", "O", "O", "O", "O", "O", "O", "O", "O", "Ta", "Ta", "Ta", "Ta", "Ag", "Ag", "Ag", "Ag"], "cell": [[5.554, 0.0, 0.0], [0.0, 5.554, 0.0], [0.0, 0.131086, 7.859649]], "positions": [[1.218605, 1.688135, 7.64296], [3.995605, 1.219952, 0.21669], [1.558395, 4.465135, 7.64296], [4.335395, 3.996952, 0.21669], [0.306145, 0.032772, 1.964912], [2.470855, 2.809772, 1.964912], [1.558395, 1.285495, 4.146514], [4.335395, 1.622592, 3.713135], [1.218605, 4.062495, 4.146514], [3.995605, 4.399592, 3.713135], [5.247855, 0.098315, 5.894737], [3.083145, 2.875315, 5.894737], [0.0, -0.0, 0.0], [2.777, 2.777, -0.0], [0.0, 0.065543, 3.929825], [2.777, 2.842543, 3.929825], [2.769594, 0.032772, 1.964912], [0.007406, 2.809772, 1.964912], [2.784406, 0.098315, 5.894737], [-0.007406, 2.875315, 5.894737]]}}], "superlattice": {"thicknesses_A": {"AgTaO₃": 21.6, "LaAl₀.₂₅Sc₀.₇₅O₃": 26.3}, "atoms_held": [1, 3, 6, 8, 11, 14, 17, 20, 23, 26, 29, 31, 34, 36, 39, 42, 45, 48, 51, 53, 56, 59, 63, 66, 70, 73, 76, 79, 82, 85, 89, 92, 95, 98, 102, 105, 108, 111, 115, 118], "structure_before_relaxing_A": {"symbols": ["O", "O", "O", "O", "O", "O", "O", "O", "O", "O", "O", "O", "O", "O", "O", "O", "O", "O", "O", "O", "O", "O", "O", "O", "O", "O", "O", "O", "O", "O", "O", "O", "O", "Ta", "Ta", "Ta", "Ta", "Ta", "Ta", "Ta", "Ta", "Ta", "Ta", "Ta", "Ag", "Ag", "Ag", "Ag", "Ag", "Ag", "Ag", "Ag", "Ag", "Ag", "Ag", "O", "O", "O", "O", "O", "O", "O", "O", "O", "O", "O", "O", "O", "O", "O", "O", "O", "O", "O", "O", "O", "O", "O", "O", "O", "O", "O", "O", "O", "O", "O", "O", "O", "O", "O", "O", "O", "O", "O", "Al", "Al", "Al", "Sc", "Sc", "Sc", "Sc", "Sc", "Sc", "Sc", "Sc", "Sc", "Sc", "La", "La", "La", "La", "La", "La", "La", "La", "La", "La", "La", "La", "La"], "cell": [[5.554, 0.0, 0.0], [0.0, 5.554, 0.0], [0.094585, 0.428737, 47.94103]], "positions": [[1.31319, 1.985785, 47.724341], [1.218605, 1.688135, 7.64296], [1.218605, 1.819221, 15.502609], [3.995605, 1.351038, 8.076339], [3.995605, 1.482124, 15.935988], [1.65298, 4.762785, 47.724341], [1.558395, 4.465135, 7.64296], [1.558395, 4.596221, 15.502609], [4.335395, 4.128038, 8.076339], [4.335395, 4.259124, 15.935988], [0.306145, 0.032772, 1.964912], [0.306145, 0.163858, 9.824561], [0.306145, 0.294944, 17.68421], [2.470855, 2.809772, 1.964912], [2.470855, 2.940858, 9.824561], [2.470855, 3.071944, 17.68421], [1.558395, 1.285495, 4.146514], [1.558395, 1.416581, 12.006163], [1.558395, 1.547667, 19.865812], [4.335395, 1.622592, 3.713135], [4.335395, 1.753678, 11.572784], [4.335395, 1.884764, 19.432433], [1.218605, 4.062495, 4.146514], [1.218605, 4.193581, 12.006163], [1.218605, 4.324667, 19.865812], [3.995605, 4.399592, 3.713135], [3.995605, 4.530678, 11.572784], [3.995605, 4.661764, 19.432433], [5.247855, 0.098315, 5.894737], [5.247855, 0.229401, 13.754386], [3.083145, 2.875315, 5.894737], [3.083145, 3.006401, 13.754386], [3.083145, 3.137487, 21.614035], [0.0, -0.0, -0.0], [5.554, 0.131086, 7.859649], [5.554, 0.262172, 15.719298], [2.777, 2.908086, 7.859649], [2.777, 3.039172, 15.719298], [5.554, 0.065543, 3.929825], [5.554, 0.196629, 11.789474], [5.554, 0.327715, 19.649123], [2.777, 2.842543, 3.929825], [2.777, 2.973629, 11.789474], [2.777, 3.104715, 19.649123], [2.769594, 0.032772, 1.964912], [2.769594, 0.163858, 9.824561], [2.769594, 0.294944, 17.68421], [0.007406, 2.809772, 1.964912], [5.561406, 2.940858, 9.824561], [5.561406, 3.071944, 17.68421], [2.784406, 0.098315, 5.894737], [2.784406, 0.229401, 13.754386], [5.546594, 2.875315, 5.894737], [5.546594, 3.006401, 13.754386], [5.546594, 3.137487, 21.614035], [1.17869, 1.850565, 23.309467], [1.207793, 1.871565, 31.410081], [1.236896, 1.892565, 39.510695], [4.092929, 1.544694, 23.971086], [4.122032, 1.565694, 32.0717], [4.151135, 1.586694, 40.172314], [4.085653, 1.178958, 0.331898], [1.475623, 4.740779, 23.30729], [1.504726, 4.761779, 31.407904], [1.533829, 4.782779, 39.508518], [4.389862, 4.434908, 23.968909], [4.418965, 4.455908, 32.069523], [4.448068, 4.476908, 40.170137], [4.382586, 4.069172, 0.329721], [0.459267, 0.462916, 25.571821], [0.48837, 0.483916, 33.672435], [0.517473, 0.504916, 41.773049], [2.340846, 3.250915, 25.651931], [2.369949, 3.271915, 33.752545], [2.399052, 3.292915, 41.853159], [1.106149, 2.067583, 28.057907], [1.135252, 2.088583, 36.158521], [1.164355, 2.109583, 44.259135], [3.88623, 1.457907, 27.308127], [3.915333, 1.478907, 35.408741], [3.944436, 1.499907, 43.509355], [1.711425, 4.848565, 28.070864], [1.740528, 4.869565, 36.171478], [1.769631, 4.890565, 44.272092], [4.491506, 4.238889, 27.321084], [4.520609, 4.259889, 35.421698], [4.549712, 4.280889, 43.522312], [5.109285, 0.268557, 21.706556], [5.138388, 0.289557, 29.80717], [5.167491, 5.864557, 37.907784], [5.196594, 5.885557, 46.008398], [3.25681, 3.055557, 29.727059], [3.285913, 3.076557, 37.827673], [3.315016, 3.097557, 45.928287], [5.561276, 0.365736, 23.639188], [5.590379, 0.386736, 31.739802], [5.619482, 0.407736, 39.840416], [2.784276, 3.142736, 23.639188], [2.813379, 3.163736, 31.739802], [2.842482, 3.184736, 39.840416], [2.777, 2.777, -0.0], [5.575828, 0.376236, 27.689495], [5.604931, 0.397236, 35.790109], [5.634034, 0.418236, 43.890723], [2.798828, 3.153236, 27.689495], [2.827931, 3.174236, 35.790109], [2.857034, 3.195236, 43.890723], [2.835936, 5.766197, 25.612147], [2.865039, 5.787197, 33.712761], [2.894142, 5.808197, 41.813375], [5.529545, 2.970635, 25.608054], [5.558648, 2.991635, 33.708668], [5.587751, 3.012635, 41.809282], [2.732617, 0.519275, 21.666229], [2.76172, 0.540275, 29.766843], [2.790823, 0.561275, 37.867457], [2.819926, 0.582275, 45.968071], [0.06811, 3.335837, 29.770937], [0.097213, 3.356837, 37.871551], [0.126316, 3.377837, 45.972165]]}, "structure_after_relaxing_A": {"symbols": ["O", "O", "O", "O", "O", "O", "O", "O", "O", "O", "O", "O", "O", "O", "O", "O", "O", "O", "O", "O", "O", "O", "O", "O", "O", "O", "O", "O", "O", "O", "O", "O", "O", "Ta", "Ta", "Ta", "Ta", "Ta", "Ta", "Ta", "Ta", "Ta", "Ta", "Ta", "Ag", "Ag", "Ag", "Ag", "Ag", "Ag", "Ag", "Ag", "Ag", "Ag", "Ag", "O", "O", "O", "O", "O", "O", "O", "O", "O", "O", "O", "O", "O", "O", "O", "O", "O", "O", "O", "O", "O", "O", "O", "O", "O", "O", "O", "O", "O", "O", "O", "O", "O", "O", "O", "O", "O", "O", "O", "Al", "Al", "Al", "Sc", "Sc", "Sc", "Sc", "Sc", "Sc", "Sc", "Sc", "Sc", "Sc", "La", "La", "La", "La", "La", "La", "La", "La", "La", "La", "La", "La", "La"], "cell": [[5.554, 0.0, 0.0], [0.0, 5.554, 0.0], [0.094585, 0.428737, 47.94103]], "positions": [[1.267943, 1.896756, 47.468331], [1.218605, 1.688135, 7.64296], [1.218652, 1.822742, 15.520538], [3.995605, 1.351038, 8.076339], [3.997375, 1.492511, 15.948759], [1.597957, 4.762405, 47.449045], [1.558395, 4.465135, 7.64296], [1.552246, 4.596113, 15.48708], [4.335395, 4.128038, 8.076339], [4.330207, 4.265657, 15.938314], [0.404807, 0.059915, 1.977516], [0.306145, 0.163858, 9.824561], [0.308328, 0.261979, 17.699266], [2.348175, 2.831347, 2.057366], [2.470855, 2.940858, 9.824561], [2.451019, 3.110812, 17.681821], [1.544386, 1.311701, 4.214407], [1.558395, 1.416581, 12.006163], [1.608176, 1.548434, 19.919777], [4.330217, 1.601069, 3.689698], [4.335395, 1.753678, 11.572784], [4.366409, 1.945061, 19.410645], [1.254562, 4.109119, 4.222767], [1.218605, 4.193581, 12.006163], [1.272108, 4.408694, 19.972546], [4.049353, 4.385396, 3.688967], [3.995605, 4.530678, 11.572784], [3.931259, 4.775496, 19.497002], [5.210145, 0.110496, 5.907421], [5.247855, 0.229401, 13.754386], [3.105375, 2.881832, 5.915919], [3.083145, 3.006401, 13.754386], [3.147319, 3.134454, 21.544863], [-0.010011, -0.010512, 0.09855], [5.554, 0.131086, 7.859649], [5.558974, 0.277444, 15.731424], [2.777, 2.908086, 7.859649], [2.785142, 3.057143, 15.707318], [5.599849, 0.063922, 3.995343], [5.554, 0.196629, 11.789474], [5.516743, 0.352191, 19.696798], [2.811892, 2.847885, 3.913846], [2.777, 2.973629, 11.789474], [2.764202, 3.122816, 19.643309], [2.80882, 0.035618, 1.976719], [2.769594, 0.163858, 9.824561], [2.745698, 0.310691, 17.650794], [-0.01341, 2.783979, 1.948724], [5.561406, 2.940858, 9.824561], [5.570389, 3.099538, 17.694095], [2.780894, 0.107598, 5.912592], [2.784406, 0.229401, 13.754386], [5.54485, 2.876245, 5.900118], [5.546594, 3.006401, 13.754386], [5.562575, 3.142253, 21.916511], [1.296985, 1.711262, 23.375293], [1.207793, 1.871565, 31.410081], [1.239966, 1.887458, 39.505159], [4.124447, 1.555012, 23.91013], [4.122032, 1.565694, 32.0717], [4.153032, 1.590074, 40.154308], [3.937278, 1.040615, 0.147591], [1.44542, 4.692437, 23.418861], [1.504726, 4.761779, 31.407904], [1.527806, 4.776441, 39.501074], [4.291546, 4.528326, 23.938864], [4.418965, 4.455908, 32.069523], [4.439591, 4.480207, 40.152397], [4.491247, 3.888575, 0.141192], [0.411587, 0.458913, 25.589647], [0.48837, 0.483916, 33.672435], [0.504155, 0.493324, 41.733157], [2.364392, 3.2129, 25.637254], [2.369949, 3.271915, 33.752545], [2.40414, 3.290005, 41.826881], [1.100901, 2.068544, 28.051289], [1.135252, 2.088583, 36.158521], [1.16844, 2.091731, 44.180916], [3.854271, 1.428054, 27.348654], [3.915333, 1.478907, 35.408741], [3.940702, 1.489357, 43.482254], [1.716774, 4.852685, 28.043982], [1.740528, 4.869565, 36.171478], [1.766679, 4.884772, 44.187694], [4.509542, 4.212899, 27.296052], [4.520609, 4.259889, 35.421698], [4.558099, 4.262809, 43.502095], [5.22549, 0.379912, 21.613569], [5.138855, 0.283121, 29.806457], [5.167491, 5.864557, 37.907784], [5.207291, 5.879263, 45.924392], [3.253087, 3.065704, 29.724311], [3.285913, 3.076557, 37.827673], [3.294772, 3.082134, 45.900894], [5.579714, 0.346128, 23.68571], [5.590379, 0.386736, 31.739802], [5.614142, 0.406453, 39.817681], [2.774811, 3.105412, 23.614953], [2.813379, 3.163736, 31.739802], [2.843312, 3.18344, 39.823949], [2.765923, 2.787318, 0.075005], [5.564361, 0.380309, 27.686427], [5.604931, 0.397236, 35.790109], [5.640006, 0.410111, 43.808674], [2.802221, 3.150067, 27.6797], [2.827931, 3.174236, 35.790109], [2.855731, 3.194318, 43.861179], [2.813372, 5.782387, 25.622034], [2.865039, 5.787197, 33.712761], [2.884713, 5.807151, 41.779251], [5.540469, 3.015548, 25.537171], [5.558648, 2.991635, 33.708668], [5.595138, 3.015002, 41.7731], [2.744014, 0.338862, 21.855488], [2.75817, 0.541912, 29.753545], [2.790823, 0.561275, 37.867457], [2.827592, 0.606515, 45.874156], [0.068831, 3.334275, 29.760051], [0.097213, 3.356837, 37.871551], [0.099326, 3.371346, 45.872842]]}}, "run_times": ["r²SCAN relaxation of a strained layer in the DFT code, 4 runs (20 atoms): 20 to 107 s each on 16 vCPUs (AMD EPYC, Intel Xeon).", "r²SCAN bands and permittivity of a strained layer in the DFT code, 2 runs (20 atoms): 113 to 118 s each on 16 vCPUs (AMD EPYC, Intel Xeon).", "r²SCAN, HSE06, dielectric-dependent hybrid and spin–orbit levels of a strained layer in the DFT code, 2 runs (20 atoms): 142 to 158 s each on 16 vCPUs (AMD EPYC).", "r²SCAN relaxation of the superlattice (120 atoms): 468 s on 16 vCPUs (Intel Xeon)."]}